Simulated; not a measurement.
{"material": "amorphous SiO₂/largely crystalline HfO₂ with an oxide layer of 50% Ge and 50% Mo", "family": "dipole layers between amorphous silica and largely crystalline hafnia", "design": {"dopant": "Mo", "codopant": "Ge", "share": 50}, "added_cations_1e14_per_cm2": {"Ge": 3.63, "Mo": 3.63}, "method": "Learned potentials made this structure. NEP89 quenched the two films, and PET-MAD relaxed them, and then, with every mass set to 25 u, melted the middle of the stack at 5000 K, held it at 3200 K for 4.5 ps, cooled it to 1400 K in 9 ps and then to 100 K, and relaxed it. r²SCAN at 500 eV (PAW, Γ point, dipole correction) then relaxed it for up to 12 steps, towards 0.12 eV/Å. Atoms tagged 0 stayed where the potentials put them, and those tagged 2 moved as one body. The undoped stacks' and crystalline oxides' values were calculated beforehand in the DFT code, with the same PAW files. A threshold shift is the vacuum step of a blank, which is the same stack with a layer of HfO₂, less this stack's.", "check_against_measurements": "This method missed its check: for six elements, differences between mean shifts were 0.32 V off, where 0.25 was allowed and predicting no change gives 0.44. That supports a large change's direction, and not its size. The other quantities are unchecked. No measured shift was compared for Ge. No measured shift was compared for Mo.", "limits": "There is no silicon channel, gate metal or fixed charge, and the layer was put at the interface by hand. The potentials have no explicit long-range electrostatics. PET-MAD's energies favour large dipoles more than r²SCAN's do, so it probably exaggerates differences between layers. The slab's free faces can set its gap. The melt's height is fixed by an assumed volume for each oxide, which the added thickness mostly repeats.", "note": "This is one small glass. Its step scatters from glass to glass by 0.6 to 1.2 V, depending on the layer, so only the mean of many is a prediction. A state's shares are as the DFT code divides it among the atoms, and another division would give other shares.", "zero_of_the_shifts": "The blank only adds HfO₂ to HfO₂, which should shift nothing, yet its vacuum step lies 0.26 ± 0.05 V from that of the stack with no layer, for an unknown cause. So the zero of these shifts is unsure by about that much, and those from the blank were mostly more negative than the measured ones.", "threshold_shift_of_all_cells_V": {"mean": -0.362, "standard_error": 0.067, "cells": 127, "mean_from_the_stack_with_no_layer": -0.097}, "r2SCAN": {"vacuum_step_hafnia_less_silica_eV": -1.085, "slab_gap_eV": 1.423, "highest_filled_state_shares": {"O": 0.96, "Si": 0.0, "Hf": 0.04, "Mo": 0.0, "Ge": 0.0}, "lowest_empty_state_shares": {"O": 0.36, "Si": 0.0, "Hf": 0.03, "Mo": 0.61, "Ge": 0.0}, "threshold_shift_V": -0.465, "largest_force_left_eV_per_angstrom": 0.077, "dopants": {"Ge": {"effective_coordination_number": 3.99, "oxygen_bond_angstrom": 1.755, "share_of_its_oxygens_on_Si": 0.31, "share_of_its_oxygens_on_Hf": 0.38}, "Mo": {"effective_coordination_number": 4.35, "oxygen_bond_angstrom": 1.827, "share_of_its_oxygens_on_Si": 0.05, "share_of_its_oxygens_on_Hf": 0.79}}, "Si_O_Si_bridges": 43, "oxygens_on_one_Si": 10, "O_O_bonds": 0}, "structure_from_the_learned_potentials": {"cell_angstrom": [10.5, 10.5, 30.0], "elements": "O O Si O O O O O O O Si O O O Si Si O O Si Si O O Si Si O O Si O Si Si O Si Si Si Si Si O Si Si O Si O Si O O O O O Si O O O O O O Si O O O O O O O Si O O Si O O O O O Hf O O Hf O O O O O Hf Hf Hf O Hf O O O O Hf O O O Hf O O Hf Hf O O O O O O O Hf O O O Hf Hf Hf O O O O O O O O Hf O O O Hf Hf Hf O Hf O Hf O O Hf O O O O Hf Hf Hf O O O Mo Mo O O O O O O Mo O O Ge O Ge O O O O O O O Ge O Ge O O Mo", "tags": "0101110100101101000010010111110001110000000001010000111101111101111110002112122122111122222122111122112112122111211221212211211212222112112212211111111111111111111111111111", "positions_angstrom": [[8.918, 8.432, 8.322], [0.796, 0.329, 10.973], [9.775, 1.052, 7.088], [7.863, 10.278, 10.084], [9.696, 8.523, 10.734], [5.093, 8.648, 11.642], [4.837, 8.443, 7.919], [0.288, 8.061, 20.187], [6.283, 1.078, 8.535], [0.777, 1.049, 6.5], [5.905, 7.386, 11.041], [5.702, 6.305, 5.491], [5.471, 0.626, 11.009], [4.965, 6.661, 9.926], [7.134, 6.383, 6.363], [1.526, 10.298, 12.331], [3.78, 4.45, 5.236], [2.109, 9.531, 5.376], [1.842, 8.138, 6.217], [5.511, 2.351, 7.89], [9.122, 9.558, 13.142], [2.535, 3.349, 7.19], [4.111, 5.93, 5.887], [8.659, 3.415, 10.37], [6.579, 3.515, 7.667], [5.981, 7.16, 17.662], [0.411, 1.462, 9.913], [4.521, 5.162, 13.845], [9.935, 8.419, 12.323], [8.424, 8.785, 9.807], [4.159, 5.885, 7.511], [8.142, 3.76, 7.389], [2.794, 3.078, 8.759], [1.152, 4.196, 13.826], [1.95, 4.857, 11.184], [9.708, 5.412, 12.163], [8.94, 2.442, 6.788], [2.239, 0.499, 6.074], [9.228, 8.556, 6.731], [8.087, 7.658, 5.961], [5.133, 6.892, 8.354], [8.111, 5.044, 6.364], [3.501, 2.99, 5.925], [4.367, 2.756, 8.958], [4.866, 2.257, 6.415], [10.084, 2.659, 10.643], [2.849, 6.98, 5.568], [9.465, 6.907, 12.734], [3.508, 9.333, 8.249], [3.264, 0.193, 7.355], [6.653, 6.576, 7.906], [2.259, 8.384, 7.786], [7.229, 7.817, 10.257], [10.095, 4.448, 13.429], [2.933, 6.07, 11.667], [4.318, 9.996, 11.19], [0.204, 7.961, 6.274], [2.436, 4.322, 9.752], [7.442, 2.351, 10.55], [6.362, 6.371, 12.183], [3.539, 6.65, 16.389], [1.931, 3.756, 12.435], [8.663, 4.085, 8.9], [6.768, 0.948, 10.087], [3.536, 9.736, 9.789], [8.499, 4.648, 11.408], [8.003, 3.497, 14.999], [1.814, 1.91, 9.258], [7.434, 4.736, 14.133], [9.102, 10.183, 6.479], [2.8, 1.732, 5.143], [9.939, 0.973, 8.708], [10.351, 7.94, 24.43], [3.491, 7.308, 20.329], [8.46, 10.276, 21.136], [6.851, 2.692, 24.433], [1.727, 10.441, 21.192], [1.604, 3.986, 24.805], [3.351, 1.217, 23.043], [6.121, 0.631, 16.128], [10.349, 9.192, 22.847], [3.351, 2.691, 24.431], [6.799, 9.32, 20.428], [3.991, 7.409, 18.175], [0.918, 0.671, 13.55], [0.273, 2.856, 16.824], [8.601, 1.547, 24.857], [3.351, 6.468, 23.045], [6.852, 6.467, 23.045], [8.599, 9.236, 24.805], [8.601, 5.355, 23.332], [5.01, 8.967, 19.161], [10.352, 6.47, 23.041], [1.6, 1.545, 24.855], [4.899, 0.062, 17.772], [7.017, 7.34, 20.204], [6.063, 7.248, 14.872], [10.385, 9.861, 20.728], [3.351, 7.941, 24.432], [5.1, 1.545, 24.856], [4.421, 9.013, 16.57], [9.769, 3.608, 18.677], [10.35, 1.218, 23.044], [8.014, 9.039, 18.425], [7.266, 5.167, 18.442], [5.102, 6.795, 24.857], [7.667, 3.188, 18.062], [6.85, 9.191, 22.848], [10.35, 3.942, 22.85], [9.046, 3.792, 16.246], [7.0, 5.306, 20.49], [9.628, 0.54, 14.354], [6.852, 7.94, 24.432], [1.426, 5.156, 21.142], [8.304, 6.956, 16.303], [5.097, 3.986, 24.805], [8.597, 3.987, 24.807], [10.458, 8.661, 17.308], [6.851, 1.218, 23.045], [5.132, 10.453, 21.262], [8.603, 6.795, 24.857], [5.101, 0.105, 23.332], [8.842, 5.256, 21.142], [10.389, 0.187, 18.921], [3.351, 3.941, 22.847], [3.321, 5.328, 20.639], [5.284, 1.852, 20.188], [1.6, 0.105, 23.33], [4.006, 5.338, 18.621], [5.101, 5.355, 23.333], [5.1, 9.235, 24.805], [8.599, 0.106, 23.332], [6.85, 3.94, 22.849], [3.812, 3.313, 19.958], [3.374, 9.439, 20.509], [1.599, 9.236, 24.803], [8.379, 1.307, 17.751], [6.899, 3.187, 19.984], [3.351, 9.19, 22.848], [10.351, 2.691, 24.433], [10.371, 5.192, 19.787], [1.6, 5.356, 23.333], [1.6, 6.795, 24.857], [6.409, 0.511, 19.18], [8.713, 9.888, 15.821], [3.733, 3.641, 17.974], [5.13, 2.023, 15.601], [3.686, 1.306, 16.451], [1.031, 8.741, 12.531], [4.233, 3.814, 16.288], [0.448, 5.464, 11.104], [5.307, 2.473, 18.11], [4.986, 2.003, 13.931], [9.244, 10.205, 17.491], [10.498, 1.004, 16.298], [9.324, 6.551, 18.76], [3.17, 6.227, 13.382], [5.186, 5.3, 21.274], [4.443, 7.733, 15.363], [1.767, 5.65, 14.223], [1.374, 6.164, 18.593], [2.437, 8.798, 18.59], [8.488, 2.176, 14.212], [2.003, 3.28, 17.902], [1.164, 3.269, 15.135], [3.724, 0.693, 19.317], [6.133, 5.851, 13.807], [3.146, 10.407, 12.223], [0.903, 7.857, 18.534], [3.526, 7.87, 13.876], [6.748, 3.165, 16.064], [7.766, 7.077, 17.876]]}, "structure_after_r2SCAN": {"cell_angstrom": [10.5, 10.5, 30.0], "elements": "O O Si O O O O O O O Si O O O Si Si O O Si Si O O Si Si O O Si O Si Si O Si Si Si Si Si O Si Si O Si O Si O O O O O Si O O O O O O Si O O O O O O O Si O O Si O O O O O Hf O O Hf O O O O O Hf Hf Hf O Hf O O O O Hf O O O Hf O O Hf Hf O O O O O O O Hf O O O Hf Hf Hf O O O O O O O O Hf O O O Hf Hf Hf O Hf O Hf O O Hf O O O O Hf Hf Hf O O O Mo Mo O O O O O O Mo O O Ge O Ge O O O O O O O Ge O Ge O O Mo", "tags": "0101110100101101000010010111110001110000000001010000111101111101111110002112122122111122222122111122112112122111211221212211211212222112112212211111111111111111111111111111", "positions_angstrom": [[8.918, 8.432, 8.322], [0.822, 0.325, 10.987], [9.775, 1.052, 7.088], [7.865, 10.256, 10.08], [9.699, 8.509, 10.748], [5.116, 8.604, 11.658], [4.837, 8.443, 7.919], [0.494, 7.847, 20.293], [6.283, 1.078, 8.535], [0.777, 1.049, 6.5], [5.928, 7.333, 11.07], [5.702, 6.305, 5.491], [5.492, 0.595, 11.013], [4.992, 6.638, 9.931], [7.134, 6.383, 6.363], [1.561, 10.254, 12.327], [3.78, 4.45, 5.236], [2.109, 9.531, 5.376], [1.842, 8.138, 6.217], [5.511, 2.351, 7.89], [9.19, 9.495, 13.196], [2.535, 3.349, 7.19], [4.111, 5.93, 5.887], [8.684, 3.401, 10.367], [6.579, 3.515, 7.667], [6.197, 6.898, 17.809], [0.427, 1.445, 9.91], [4.644, 5.027, 13.924], [9.972, 8.371, 12.328], [8.428, 8.762, 9.815], [4.159, 5.885, 7.511], [8.142, 3.76, 7.389], [2.794, 3.078, 8.759], [1.229, 4.127, 13.881], [2.028, 4.809, 11.24], [9.781, 5.365, 12.209], [8.94, 2.442, 6.788], [2.239, 0.499, 6.074], [9.228, 8.556, 6.731], [8.087, 7.658, 5.961], [5.133, 6.892, 8.354], [8.111, 5.044, 6.364], [3.501, 2.99, 5.925], [4.367, 2.756, 8.958], [4.866, 2.257, 6.415], [10.109, 2.65, 10.635], [2.849, 6.98, 5.568], [9.503, 6.864, 12.752], [3.508, 9.333, 8.249], [3.264, 0.193, 7.355], [6.653, 6.576, 7.906], [2.259, 8.384, 7.786], [7.254, 7.778, 10.292], [10.177, 4.42, 13.489], [3.051, 5.977, 11.755], [4.348, 9.953, 11.192], [0.204, 7.961, 6.274], [2.456, 4.306, 9.779], [7.468, 2.332, 10.551], [6.382, 6.317, 12.229], [3.722, 6.455, 16.527], [1.984, 3.69, 12.476], [8.663, 4.085, 8.9], [6.78, 0.934, 10.083], [3.554, 9.714, 9.795], [8.569, 4.61, 11.443], [8.121, 3.364, 15.121], [1.822, 1.9, 9.249], [7.518, 4.581, 14.237], [9.102, 10.183, 6.479], [2.8, 1.732, 5.143], [9.939, 0.973, 8.708], [10.646, 7.615, 24.594], [3.755, 7.044, 20.471], [8.729, 10.0, 21.3], [7.146, 2.367, 24.597], [2.013, 10.144, 21.36], [1.899, 3.66, 24.968], [3.646, 0.892, 23.207], [6.313, 0.426, 16.249], [10.644, 8.866, 23.011], [3.646, 2.366, 24.594], [7.078, 9.08, 20.551], [4.218, 7.163, 18.319], [0.985, 0.582, 13.594], [0.462, 2.709, 16.904], [8.896, 1.221, 25.021], [3.646, 6.143, 23.209], [7.147, 6.142, 23.208], [8.894, 8.91, 24.969], [8.896, 5.03, 23.496], [5.261, 8.724, 19.295], [10.647, 6.144, 23.205], [1.895, 1.219, 25.019], [5.13, -0.163, 17.925], [7.264, 7.101, 20.351], [6.224, 7.072, 14.974], [10.655, 9.642, 20.879], [3.646, 7.616, 24.596], [5.396, 1.22, 25.02], [4.656, 8.797, 16.723], [9.99, 3.422, 18.765], [10.645, 0.893, 23.208], [8.231, 8.819, 18.531], [7.49, 4.944, 18.604], [5.397, 6.47, 25.021], [7.877, 2.979, 18.201], [7.145, 8.865, 23.012], [10.645, 3.617, 23.014], [9.193, 3.624, 16.352], [7.278, 5.08, 20.65], [9.738, 0.409, 14.463], [7.147, 7.615, 24.596], [1.692, 4.898, 21.266], [8.511, 6.738, 16.433], [5.392, 3.661, 24.969], [8.892, 3.662, 24.971], [10.703, 8.48, 17.416], [7.146, 0.893, 23.209], [5.423, 10.172, 21.419], [8.898, 6.469, 25.021], [5.396, -0.22, 23.496], [9.131, 4.99, 21.286], [10.612, -0.052, 19.07], [3.646, 3.616, 23.011], [3.599, 5.064, 20.812], [5.534, 1.61, 20.354], [1.895, -0.22, 23.493], [4.176, 5.076, 18.766], [5.396, 5.03, 23.496], [5.395, 8.91, 24.969], [8.894, -0.219, 23.496], [7.146, 3.615, 23.013], [4.043, 3.05, 20.114], [3.656, 9.168, 20.682], [1.894, 8.91, 24.967], [8.61, 1.096, 17.88], [7.134, 2.953, 20.123], [3.646, 8.864, 23.011], [10.646, 2.366, 24.597], [10.632, 4.98, 19.903], [1.895, 5.03, 23.496], [1.895, 6.47, 25.021], [6.658, 0.291, 19.322], [8.958, 9.673, 15.938], [3.93, 3.374, 18.132], [5.313, 1.824, 15.773], [3.881, 1.117, 16.661], [1.074, 8.691, 12.494], [4.414, 3.633, 16.469], [0.537, 5.446, 11.18], [5.526, 2.235, 18.271], [5.122, 1.795, 14.111], [9.482, 9.997, 17.613], [10.692, 0.855, 16.39], [9.528, 6.328, 18.893], [3.301, 6.103, 13.471], [5.466, 5.019, 21.432], [4.61, 7.548, 15.492], [1.888, 5.551, 14.311], [1.581, 5.975, 18.684], [2.686, 8.582, 18.752], [8.596, 2.042, 14.327], [2.184, 3.054, 18.04], [1.248, 3.172, 15.178], [3.984, 0.443, 19.5], [6.252, 5.723, 13.85], [3.179, 10.361, 12.231], [1.142, 7.672, 18.648], [3.674, 7.73, 14.016], [6.902, 2.991, 16.212], [7.985, 6.856, 18.008]]}, "run_times": ["melt and quench of 2 cells with the learned potential PET-MAD, 64 runs (172 atoms): 2,213 to 8,244 s each on 4 vCPUs (AMD EPYC, Intel Xeon).", "r²SCAN relaxation, 128 runs (172 atoms): 115 to 1,035 s each on 16 vCPUs (AMD EPYC, Intel Xeon).", "HSE06 single point, 4 runs (172 atoms): 483 to 725 s each on 16 vCPUs (AMD EPYC, Intel Xeon)."]}